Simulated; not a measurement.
{"formula": "Mg4NiGa", "space_group": "I4/mcm", "property": "optical response and colour of a metal", "method": {"name": "r²SCAN", "program": "dft", "known_error": "In our tests on 21 metals, its reflectance near 633 nm missed the measured one by 4 percentage points in the median, but by 19 to 28 in copper, TiN and AuAl₂, and in an earlier test by 38 in VN."}, "notes": ["The spectrum is that of independent particles, without local fields or spin–orbit coupling. The free electrons' damping isn't calculated, but taken as 0.1 eV. The transitions between bands are smeared by 0.1 eV, and their lifetimes, which would smooth peaks and dips, are left out.", "A reflectance is a flat surface's at normal incidence, and the colour is that of its mirror reflection in daylight. They and ε are means over polarisations. The film is free-standing and has that mean ε, and the sunlight is AM1.5G. The sphere is far smaller than the wavelength, and a value for a range is a mean over photon energy. The dip is the lowest clear local minimum from 390 to 750 nm, and its place is only rough.", "The lowest plasmon is taken as the first energy at which ε₁ rises through zero with an ε₂ under 2, or under 5 if that zero is sharp. The strongest peak of energy loss can lie far higher. Over 8 eV ε₁ often grazes zero, so the plasmon can be many eV wide, and another zero could have counted. Its energy hasn't been tested against measurement."], "caution": "The crystal's structure or ground state is in some doubt; see the notes after the results.", "structure": {"cell": {"a": 6.437, "c": 10.815}, "sites": [["Mg", "16l", 0.1723, 0.6723, 0.1376], ["Ni", "4a", 0, 0, 0.25], ["Ga", "4c", 0, 0, 0]], "relaxed_in": "r²SCAN", "starting_structure": "a calculated one from the Alexandria database"}, "values": {"unscreened_plasma_energy_of_free_electrons_eV": 5.58, "least_unscreened_plasma_energy_over_polarisations_eV": 5.19, "polarisation_of_plasmon_and_onset": "across c", "lowest_plasmon_eV": 12.44, "interband_onset_eV": null, "reflectance_percent": {"450 nm": 66, "550 nm": 64, "633 nm": 70, "650 nm": 71}, "permittivity_at_633_nm": {"ε1": -13, "ε2": 16}, "dip_in_reflectance": {"wavelength_nm": 550, "reflectance_percent": 64}, "interband_ε2": {"0.5 eV": 54, "0.75 eV": 59, "1 eV": 45, "1.25 eV": 30, "1.5 eV": 26, "2 eV": 15, "3 eV": 11, "5 eV": 2.8}, "plasmonic_quality_−ε1/ε2_at_633_nm": 0.82, "colour_CIELAB": {"L*": 85, "a*": 3, "b*": 0, "C*": 3}, "sunlight_absorbed_by_an_opaque_piece_percent": 27, "daylight_through_a_10_nm_film_percent": 23, "width_of_hyperbolic_range_eV": 0.0, "absorption_of_a_small_sphere_in_water_um2_per_um3": {"400 to 700 nm": 14, "700 to 1350 nm": 3.4}, "mean_interband_ε2_from_800_to_2500_nm": 43}, "ground_state": {"method": "r²SCAN", "program": "dft", "energy_above_hull_meV_per_atom": 87, "magnetic_order": "none"}, "notes_on_the_results": {"notes": ["The free electrons' plasma energy is 5.58 eV (5.8 across c and 5.2 along c). The plasmon is given for light polarised across c, where the crystal conducts best. With the transitions between bands, the lowest plasmon lies at 12.44 eV, where that polarisation's ε₁ rises through zero and ε₂, with the free electrons' part, is 0.41.", "For light polarised across c, the ε₂ of the transitions between bands is already over 1 at 0.3 eV, the lowest energy that is looked at, so no onset is given. A clear window, in which it stays under 1 just above the plasmon, is looked for only where the plasmon lies under 5 eV.", "At 633 nm, by axis, ε is −16 + 14i across c and −8.3 + 20i along c. Depending on the polarisation, it reflects 74% across c and 63% along c, a contrast of 11 points.", "The absorption of a small sphere of it in water has no strong, clear peak between 0.5 and 5 eV, but rises to 166 μm² per μm³ by 5 eV. The sphere's plasmon needs ε₁ near −3.5 and a small ε₂.", "The remaining notes are on the crystal's structure and ground state.", "Another structure of this formula, one from Alexandria in space group C2/c, lies 16 meV per atom below the crystal."]}, "run_times": {"this_property": ["r²SCAN single point with independent-particle optics (12 atoms, 256 k-points, 150 bands, k·p interpolation between the k-points): 2.4 min on 4 vCPUs (Intel Xeon)."]}}